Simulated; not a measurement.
{"formula": "Rb2SiTeSe2", "space_group": "C2/m", "property": "spin–orbit splittings at the band edges", "method": {"name": "r²SCAN with spin–orbit coupling", "program": "dft", "known_error": "In our tests on 11 semiconductors with no atom heavier than tellurium, r²SCAN's split-off energies were typically 5% under the measured ones (in Carrier and Wei, arXiv:cond-mat/0403409), while its gaps are usually too narrow, and its spin splittings have had only one test against measurement (Sakano et al., arXiv:1205.3005)."}, "notes": ["The bands, and so the gap, were made self-consistent with spin–orbit coupling, with no atom moved.", "The crystal has an inversion, which with time reversal keeps every level twofold, so no band's spins are split.", "Coordinates of k are in the reciprocal axes of the conventional cell.", "The remaining notes are on the crystal's structure and ground state.", "The gap in r²SCAN+rVV10 is typically 20 to 30% too narrow, by our tests."], "structure": {"cell": {"a": 13.928, "b": 7.215, "c": 10.182, "beta": 124.95}, "sites": [["Rb", "4i", 0.0775, 0, 0.3647], ["Rb", "4i", 0.2834, 0, 0.1611], ["Si", "4i", 0.3846, 0, 0.8224], ["Te", "4i", 0.3971, 0, 0.5912], ["Se", "4g", 0, 0.2586, 0], ["Se", "4i", 0.2079, 0, 0.7742]], "relaxed_in": "r²SCAN+rVV10", "starting_structure": "a calculated one from the Open Quantum Materials Database"}, "values": {"r²SCAN_gap_without_the_coupling_eV": 1.91, "r²SCAN_gap_with_the_coupling_eV": 1.86, "valence_top_at": "zone-boundary point k = (1, 0, 0)", "conduction_bottom_at": "zone-boundary point k = (1, 0, −0.5)", "valence_spin_splitting_meV": 0, "valence_spin_splitting_coefficient_α_eV_Å": 0, "conduction_spin_splitting_meV": 0, "conduction_spin_splitting_coefficient_α_eV_Å": 0}, "ground_state": {"method": "r²SCAN+rVV10", "program": "dft", "energy_above_hull_meV_per_atom": 1, "magnetic_order": "none"}, "notes_on_the_results": {"notes": ["Without the coupling, the valence edge at the zone-boundary point k = (1, 0, 0) has three levels within 604 meV. With it, the second pair of levels there lies 331 meV lower than the first, and the third 698 meV lower. The closest fit to one threefold level has a split-off energy of 317 meV. That doesn't count as a value, since levels so far apart may be unrelated, and fit by chance.", "Without the coupling, the conduction edge isn't a threefold level that lies clear of the other bands, so it gets no split-off energy."]}, "run_times": {"this_property": ["r²SCAN single point, 2 runs (12 atoms): 15 s (30 k-points) and 35 s (100 k-points) on 4 vCPUs (Intel Xeon).", "r²SCAN single point with band energies (12 atoms, 30 k-points, bands at 67 k-points): 7 s on 16 vCPUs (AMD EPYC).", "r²SCAN single point with band energies, 2 runs (12 atoms, 30 k-points): 27 s (bands at 33 k-points) and 33 s (bands at 32 k-points) on 4 vCPUs (Intel Xeon).", "r²SCAN+SOC single point with band energies (12 atoms, 30 k-points, with a search for the band edges over many further k-points): 23 s on 16 vCPUs (Intel Xeon).", "Together these used 15 vCPU-minutes."]}}